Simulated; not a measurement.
{"film": "amorphous Ga₂O₃", "defect": "one added H", "method": "Plane-wave PAW DFT in VASP 6.6.1, with the potentials In_d, Ga_d_GW, Zn, O and H, at 450 eV, in a periodic amorphous cell of about 72 metal atoms, made self-consistent at the one k-point (¼, ¼, ¼). Each run begins with a rough one in PBEsol, which in a charged cell gives a BRMIX warning, as it starts from neutral atoms. Every run is a single point at a structure that r²SCAN relaxed in our DFT code, in a cell that a learned potential had quenched. A defect's structure is a minimum from a search about one site. It needn't be the lowest there, nor its charge the stable one. The cell has one defect for about 100 O, and a uniform background cancels any charge. Its O are matched to the perfect film's by the least movement, which also names any vacant site, and a distance from the defect is from the nearest of that site and its H. r²SCAN and LAK are meta-GGAs, and HSE06 is a screened hybrid. A shift is a core electron's binding energy, as XPS sees it, less its element's mean in the perfect cell. An initial-state shift has no hole, and is that of the depth of r²SCAN's 1s level, for the metals too. A shift with the hole comes from the cost in total energy of taking an electron from one atom's O 1s, In 3d, Ga 2p or Zn 2p shell and out of the cell, while the valence electrons relax, without spin, and the atoms and the other core electrons are held. That cost less the 1s level's depth is set against its mean over eight O, or two atoms of that metal, drawn at random from the perfect cell, and the difference is added to the initial-state shift. A defect's cell is aligned with the perfect one on the levels of the half of the atoms that lie furthest from the defect. The atoms described are any hydroxyl's O, the nearest metal to any H on metal and, where electrons are trapped, the nearby metal or pair of metals whose spheres gain most s electrons in r²SCAN. Beside an H, those must also match the metals that hold the electrons in our DFT code. If that leaves no O or no metal, the most changed one is added, which is that within 4 Å whose 1s level the defect moves most, up or down. In, Ga and Zn count as bonded to O within 2.65, 2.35 and 2.5 Å, and to H within 2.45, 2.2 and 2.25, and H to O within 1.3.", "film's_making": "The film is modelled by 8 cubic, periodic and stoichiometric cells of 180 atoms, with no surface and no hydrogen of their own. A learned potential cooled each from a melt, at 10 K/ps from 1,900 to 700 K, at no pressure. r²SCAN relaxed the cells to zero pressure, though a cube keeps a shear stress of about 1 GPa, and aged them: it put a vacancy (neutral, and +2) or a proton at each O, or a hydride beside each metal atom, relaxed, undid that and relaxed again, and kept any form that was over 0.04 eV lower with no O–O or metal–metal bond. A wider search can still find lower ones. A sputtered or ALD film isn't made so, and its structure may differ.", "known_errors": "An initial-state shift can have the wrong sign beside a defect: in our first 450 or so defects, r²SCAN's hole added 0.4 to 1.0 eV at a hydroxyl, and took 0.3 to 1.0 eV from a metal with trapped electrons, 0.2 ± 0.1 from a hydride's metal and 0.1 ± 0.2 from an O beside a vacancy. Beside a charged defect that was alone, with no free carriers, the shifts would be roughly 0.2 eV higher for each positive charge and lower for each negative one, which can be 100% of them, and that isn't added. The few drawn atoms leave the zero of the shifts with a hole unsure by about 0.04 eV, or 8% of a shift of 0.5 eV. In five defects' cells, a cutoff of 600 eV or four k-points moved r²SCAN's shifts by at most 0.01 eV, or 2% of their mean size. Between gases, such shifts were within about 5% of those of PySCF with all electrons, though each metal had only two or three gases. No larger cell was tried, and no second code has repeated a film.", "lab_check": "Against hydroxyls' measured O 1s shifts in eight crystalline hydroxides and oxyhydroxides, r²SCAN's were 14% (0.16 eV) off on average, mostly too small, which passes our bar of 25%. LAK's and HSE06's were 12% off. In amorphous InGaZnO₄, ZnGa₂O₄ and ZnAl₂O₄, seven separations of O 1s from a metal's line, less the same in that metal's own oxide, were 92% (0.23 eV) off in r²SCAN, which misses that bar, though the sources themselves scatter by 0.1 to 0.3 eV. The shifts of metal–metal bonds in GaSe and InSe had the right sign and were 33% too small, but are too few for a test. No shift at a vacancy or a hydride was checked.", "series": "XPS shifts: added H atoms in amorphous Ga₂O₃", "cell": {"name": "cell 8, site 121", "atoms_with_no_defect": "Ga72 O108", "side_Å": 12.96, "film's_density_g/cm³": 5.26}, "charge": "+1", "hydrogen_is": "a hydroxyl", "atoms_within_4_Å_of_the_defect_or_described_below,_by_their_numbers_in_this_cell,_xyz_in_Å": "H 180: 0.00 0.00 0.00; O 154: -0.32 0.92 -0.14; O 87: 0.10 -1.80 0.47; Ga 45: -1.91 0.87 -1.30; O 89: 1.50 -0.19 -1.95; Ga 66: 0.89 2.34 0.05; O 148: -1.24 -0.15 2.28; Ga 17: 0.12 -1.40 2.28; O 121: -0.84 -0.02 -2.72; Ga 34: 0.33 -1.64 -2.39; Ga 54: -2.75 -0.55 1.26; O 115: 2.91 -1.09 0.24; Ga 60: 1.78 -2.56 0.13; O 86: -3.09 -0.29 -0.51; O 111: 1.64 -0.39 2.73; Ga 47: 0.61 1.27 -2.90; O 80: -1.08 -2.67 -1.77; O 117: 0.97 2.76 -1.77; Ga 41: -1.31 -3.24 0.01; Ga 65: 3.29 -0.01 -1.28; O 118: 2.74 2.26 0.21; O 113: -0.05 3.42 1.15; O 159: -2.41 2.67 -0.74; O 142: -2.30 -2.54 1.35; O 76: 1.63 -3.10 -1.60", "atoms": [{"line": "O 1s of atom 154", "is": "a hydroxyl's O", "neighbours_(and_how_many_O_each_metal_has)": "Ga at 1.88 Å (4 O), Ga at 1.96 Å (5 O); H at 0.982 Å", "from_the_defect_Å": 0.98, "in_the_perfect_film": "Ga at 1.81 Å (4 O), Ga at 1.82 Å (5 O), Ga at 2.09 Å (6 O)", "moved_from_there_Å": 0.68, "initial-state_shift_in_r²SCAN_eV": 1.01, "of_which_the_change_from_the_perfect_film_eV": 1.54, "shift_with_the_hole_eV": {"r²SCAN": 1.58, "LAK": 1.72, "HSE06": 1.61}}, {"line": "Ga 2p of atom 47", "is": "the most changed metal within 4 Å", "neighbours": "O at 1.90, 1.90, 1.95, 1.95 and 1.96 Å; nearest metal Ga at 2.97 Å", "from_the_defect_Å": 3.22, "in_the_perfect_film": "O at 1.95, 1.97, 1.98, 1.99, 2.00 and 2.09 Å; nearest metal Ga at 2.87 Å", "moved_from_there_Å": 0.22, "initial-state_shift_in_r²SCAN_eV": 0.25, "of_which_the_change_from_the_perfect_film_eV": 0.44, "shift_with_the_hole_eV": {"r²SCAN": 0.21, "LAK": 0.25, "HSE06": 0.22}}], "other_atoms_within_4_Å": {"columns": "the atom (and its neighbours), its distance from the defect in Å, its initial-state shift in r²SCAN, and the change in that from the perfect film, in eV", "rows": ["O 87 (Ga3) 1.86 0.17 0.35", "Ga 45 (5 O) 2.46 0.07 0.42", "O 89 (Ga3) 2.47 -0.10 0.37", "Ga 66 (4 O) 2.50 0.61 0.43", "O 148 (Ga3) 2.59 -0.21 -0.16", "Ga 17 (4 O) 2.68 -0.05 0.12", "O 121 (Ga4) 2.84 0.18 0.77", "Ga 34 (5 O) 2.91 0.39 0.35", "Ga 54 (5 O) 3.07 -0.24 -0.02", "O 115 (Ga3) 3.12 0.38 0.13", "Ga 60 (4 O) 3.12 0.15 0.25", "O 86 (Ga3) 3.15 -0.25 0.06", "O 111 (Ga3) 3.21 0.51 0.05", "O 80 (Ga3) 3.39 -0.11 0.17", "O 117 (Ga3, was Ga4) 3.42 0.51 0.39", "Ga 41 (5 O) 3.49 -0.15 0.16", "Ga 65 (5 O) 3.53 0.33 0.15", "O 118 (Ga3) 3.56 0.82 0.40", "O 113 (Ga3) 3.61 0.38 0.01", "O 159 (Ga3) 3.67 0.56 0.26", "O 142 (Ga3) 3.68 -0.14 0.00", "O 76 (Ga3) 3.85 0.44 0.20"]}, "initial-state_shifts_in_r²SCAN_of_the_cell's_107_O_other_than_a_hydroxyl's": {"mean_change_from_the_perfect_film_of_the_14_within_4_Å_eV": 0.21, "greatest_eV": {"here": 0.82, "at_the_same_sites_in_the_perfect_film": 0.71}, "number_over_+0.8_eV": {"here": 2, "at_the_same_sites_in_the_perfect_film": 0}}, "rough_addition_to_the_shifts_beside_the_defect_if_it_were_alone,_with_no_background_or_free_carriers,_as_a_point_charge_in_the_film's_calculated_static_permittivity_eV": 0.23, "mean_seconds_for_one_hole_on_16_vCPUs,_with_the_last_two_starting_from_r²SCAN's_orbitals": {"the start in PBEsol": 322, "r²SCAN": 392, "LAK": 356, "HSE06": 2490}, "run_times": ["r²SCAN ground state, with core levels and field gradients, in VASP, 2 runs (180 to 181 atoms): 736 to 1,081 s each on 16 vCPUs (AMD EPYC).", "single points with a core hole in r²SCAN, then LAK, then HSE06, in VASP, 2 runs (181 atoms): 3,234 to 3,890 s each on 16 vCPUs (AMD EPYC, Intel Xeon).", "LAK ground state, with core levels and field gradients, in VASP (181 atoms): 1,741 s on 16 vCPUs (AMD EPYC).", "HSE06 ground state, with core levels and field gradients, in VASP (181 atoms): 3,925 s on 16 vCPUs (AMD EPYC)."]}